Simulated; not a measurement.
{"property": "binding energies and charge levels of a defect pair", "host": "silicon", "formula": "Si", "space_group": "Fd-3m", "defect": "Bi on a site of Si next to an interstitial F", "symbol": "Bi_Si–F_i", "method": "The defects' values and the gaps are calculated by DFT, and not measured. The main ones are the hybrid HSE06's, with r²SCAN's beside them where those were obtained. The program is the DFT code, a plane-wave PAW code, at 420 eV, with one mean-value k-point in each supercell. In every functional the cell is held at r²SCAN's lattice, and the host's sites and the distances between them are r²SCAN's. At each charge r²SCAN relaxed many starts in the small cell (sites, bonds made or broken, spins and random moves), and the best of those in the main cell. HSE06 then relaxed the best few at the charges that might be stable, with further starts where a carrier might settle on one atom. In the main cell the lowest states' energies add r²SCAN's change from that k-point to a 2×2×2 mesh. Charged cells have Kumagai and Oba's correction (Phys. Rev. B 89, 195205), by our own code, with the static permittivity. Band edges are the perfect crystal's in the same functional, a hybrid's from a coarse mesh plus r²SCAN's change to a fine one, and they aren't shifted to the measured gap. As a check of the size, r²SCAN's lowest structures were relaxed again in the large cell. There is no spin–orbit coupling, dispersion term or vibrational energy. Each run's spin is collinear and fixed. Open shells with no net spin were tried only on dangling bonds in a covalent crystal, or where some moments had turned over by themselves. Holes on separate anions were mostly tried only with parallel spins, so their net spin is undecided.", "known_error": "Against 60 measured levels of pairs, most of them in Si and none a deep one in an oxide, this method's HSE06 missed by 0.09 eV on average and by at most 0.42, so close levels or spins may be in the wrong order, and 14 of the 60 came out metastable or at or beyond a band's edge. Against 18 measured binding energies HSE06 missed by 0.21 eV on average and by at most 0.74, nearly always binding too strongly. Other functionals' values weren't checked against measurements. Levels in wide-gap oxides and nitrides are probably less sure, since they move with the share of exact exchange. The large cell moved about 95% of r²SCAN's levels and bindings by 0.09 eV or less, though it tends to move a layered host's further. Searching 61 defects again, with three times the random moves, found a lower state in HSE06 for 5 of them, by 0.2 to 0.5 eV, and at 7 of 183 stable charges.", "definitions": "The two parts are nearest neighbours of their kinds of site, and an interstitial lies beside its partner or on an atom beside it. A binding energy is the separate parts' energy less the pair's, so it's positive where they attract. At a fixed charge the parts share it in the cheapest way that their counted states allow, which may leave a hole (h⁺) or an electron (e⁻) to the crystal. At a given Fermi level each has its own stable charge, and electrons come and go at that level. A neutral defect is the lowest of its neutral state and its charged ones with their carriers given to the crystal, at the band's edge or self-trapped. Each charge has the lowest sites, shape and spin that were found for it, so a level may join states on unlike sites. Levels are thermodynamic. Stable charges, structures and unlabelled values are HSE06's. A level at or just beyond an edge is of a localised state, and may lie inside the real gap, above all where HSE06's is too narrow. Another functional's values are for the same charges, from its own valence band, and may lie outside its own gap. They're left out where no such state was obtained in it, or its lowest isn't counted. A state isn't counted if a carrier has over 30% of its weight spread on the far half of the atoms, so shallow, hydrogen-like levels are missing, and such a donor or acceptor shows as charged across the gap. Nor is one in which the host breaks down at an extreme charge, by joining its anions with more holes than the parts bring or by further atoms leaving their sites, though most that have a milder charge's shape do count, as do most pairs with v_O at +2. Such states weren't searched in full. A state's energy is its cell's less the perfect cell's, with its electrons exchanged at the valence band's top and no reservoir for its atoms. Its nearest atoms are in Å from its middle. An atom's moment is the spin in its share of the cell, which can be a neighbour's dangling bond's. A small v is a vacancy.", "notes_with_values_in_HSE06_unless_they_name_another_method": [], "band_gap_eV": {"HSE06": 1.14, "r2SCAN": 0.77}, "binding_energies": {"at_fixed_charge": [{"reaction": "Bi_Si(+1) + F_i(+1) → Bi_Si–F_i(+2)", "binding_eV": {"HSE06": -0.48, "r2SCAN": -0.47, "r2SCAN_in_the_large_cell": -0.45}}, {"reaction": "Bi_Si(+1) + F_i(-1) → Bi_Si–F_i(0)", "binding_eV": {"HSE06": 0.88, "r2SCAN": 0.87, "r2SCAN_in_the_large_cell": 0.88}}], "by_fermi_level_in_HSE06": [{"fermi_level": "the valence band's top", "reaction": "Bi_Si(+1) + F_i(+1) → Bi_Si–F_i(+2)", "binding_eV": {"HSE06": -0.48}}, {"fermi_level": "mid-gap", "reaction": "Bi_Si(+1) + F_i(+1) + 2 e⁻ → Bi_Si–F_i(0)", "binding_eV": {"HSE06": 0.41}}, {"fermi_level": "the conduction band's bottom", "reaction": "Bi_Si(0) + F_i(-1) → Bi_Si–F_i(0) + e⁻", "binding_eV": {"HSE06": 0.84}}], "between_neutral_defects_in_HSE06": {"binding_eV": {"HSE06": 1.51}, "with_their_carriers_in_the_crystal": ["F_i(+1)"]}}, "stable_charges_in_HSE06": [2, 0], "charge_transition_levels": [{"transition": "(+2/0)", "above_valence_band_eV": {"HSE06": 0.13, "r2SCAN": -0.12, "r2SCAN_in_the_large_cell": -0.1}, "below_conduction_band_in_HSE06_eV": 1.02}], "levels_of_metastable_charges_between": [{"transition": "(+2/+1)", "above_valence_band_eV": {"HSE06": 0.79}, "below_conduction_band_in_HSE06_eV": 0.35}], "parts_alone": {"Bi_Si": {"stable_charges_in_HSE06": [1, 0], "charge_transition_levels": [{"transition": "(+1/0)", "above_valence_band_eV": {"HSE06": 1.1}, "below_conduction_band_in_HSE06_eV": 0.04}]}, "F_i": {"stable_charges_in_HSE06": [1, -1], "charge_transition_levels": [{"transition": "(+1/-1)", "above_valence_band_eV": {"HSE06": 0.8, "r2SCAN": 0.55, "r2SCAN_in_the_large_cell": 0.56}, "below_conduction_band_in_HSE06_eV": 0.34}]}}, "states": [{"method": "HSE06, with r²SCAN's change to the finer mesh in its energy", "charge": 2, "stable_for_fermi_levels_eV": [0.0, 0.13], "net_spin_μB": 0, "structure": "One Bi lies on a 4-fold site of Si, with 4 Si at 2.60 to 2.62 Å and 1 F at 3.25 Å. One F lies between the sites, with 2 Si at 1.73 to 1.76 Å. Those two atoms are 3.25 Å apart. Of the host's other atoms, these have drawn apart: Si–Si from 2.36 to 3.49 Å.", "energy_eV": {"HSE06": -12570.308}, "of_which_Kumagai_Oba_correction_eV": 0.588, "nearest_atoms": ["Bi 1.11 -1.11 0.43", "F -1.11 1.11 -0.43", "Si -0.13 0.15 -1.48", "Si -2.04 2.06 0.73", "Si 2.59 -2.57 -1.14", "Si 2.53 0.53 1.91", "Si -0.52 -2.52 1.92", "Si -3.19 3.21 -0.94", "Si -1.76 -1.14 -2.48", "Si 1.15 1.77 -2.48", "Si -3.17 0.36 1.86", "Si -0.34 3.18 1.85"], "next_state_found": {"method": "HSE06", "higher_by_eV": {"HSE06": 0.66}, "net_spin_μB": 0, "structure": "One F lies between the sites, with 1 Si at 1.68 Å and 1 Bi at 2.20 Å. One Bi lies 0.86 Å from a 4-fold site of Si, with 1 F at 2.20 Å and 4 Si at 2.57 to 3.26 Å. Those two atoms are 2.20 Å apart."}}, {"method": "HSE06, with r²SCAN's change to the finer mesh in its energy", "charge": 1, "stable_for_fermi_levels_eV": null, "net_spin_μB": 1, "structure": "One Bi lies on a 4-fold site of Si, with 4 Si at 2.60 to 2.63 Å and 1 F at 3.07 Å. One F lies between the sites, with 2 Si at 1.72 to 1.84 Å. Those two atoms are 3.07 Å apart. Of the host's other atoms, these have drawn apart: Si–Si from 2.36 to 3.56 Å. Its largest moments, in μB, are 0.21 on Si.", "energy_eV": {"HSE06": -12569.516}, "of_which_Kumagai_Oba_correction_eV": 0.198}, {"method": "HSE06, with r²SCAN's change to the finer mesh in its energy", "charge": 0, "stable_for_fermi_levels_eV": [0.13, 1.14], "net_spin_μB": 0, "structure": "One F lies between the sites, with 1 Si at 1.72 Å. One Bi lies on a 4-fold site of Si, with 4 Si at 2.62 to 2.76 Å. Those two atoms are 4.48 Å apart.", "energy_eV": {"HSE06": -12570.053}, "of_which_Kumagai_Oba_correction_eV": 0, "nearest_atoms": ["F -1.29 -1.29 1.29", "Bi 1.29 1.29 -1.29", "Si -0.30 -0.30 0.30", "Si 0.06 -2.74 2.74", "Si -2.75 0.06 2.74", "Si -2.74 -2.74 -0.06", "Si 2.88 -0.07 -2.88", "Si 2.88 2.88 0.07", "Si -0.07 2.88 -2.88", "Si 1.48 -1.39 1.39", "Si -1.39 1.48 1.39", "Si -1.39 -1.39 -1.48", "Si -1.33 -1.33 4.08", "Si -1.33 -4.08 1.33", "Si -4.08 -1.33 1.33"], "next_state_found": {"method": "HSE06", "higher_by_eV": {"HSE06": 0.47}, "net_spin_μB": 0, "structure": "One F lies between the sites, with 9 Si at 2.31 to 2.95 Å and 1 Bi at 2.55 Å. One Bi lies on a 4-fold site of Si, with 1 F at 2.55 Å and 4 Si at 2.60 to 2.63 Å. Those two atoms are 2.55 Å apart."}}], "search": {"charges_tried": [-2, -1, 0, 1, 2, 3, 4], "r2SCAN_relaxations_in_the_small_cell": 412, "r2SCAN_relaxations_in_the_main_cell": 28, "HSE06_relaxations": 5}, "host_crystal": {"lattice": "relaxed in r²SCAN", "primitive_cell_Å": ["0.0000 2.7221 -2.7221", "-2.7221 -2.7221 0.0000", "0.0000 2.7221 2.7221"], "atoms_Å": ["Si -2.0415 0.6805 -2.0416", "Si -0.6805 2.0416 2.0416"], "static_permittivity_in_r2SCAN_xx_yy_zz": [11.7, 11.7, 11.7], "supercells": {"small": {"atoms": 64, "nearest_image_Å": 10.9}, "main": {"atoms": 216, "nearest_image_Å": 16.3, "matrix": [[-3, -6, -3], [-3, 0, 3], [-3, 0, -3]], "k_point": [0.23, -0.23, -0.25]}, "large": {"atoms": 512, "nearest_image_Å": 21.8}}}, "run_times": ["search of many r²SCAN relaxations, four at a time, in the small cell, 11 runs (64 to 65 atoms): 522 to 1,444 s each on 16 vCPUs (AMD EPYC, Intel Xeon).", "r²SCAN relaxation, in the main cell, 29 runs: 70 to 583 s each on 8 vCPUs (AMD EPYC, Intel Xeon).", "HSE06 band edges, in the primitive cell (2 atoms): 7 s on 32 vCPUs (AMD EPYC).", "r²SCAN band edges, in the primitive cell, 2 runs (2 atoms): 6 to 14 s each on 32 vCPUs (AMD EPYC).", "HSE06 relaxation, in the main cell, 6 runs: 7 to 23 s each on one H100.", "r²SCAN single point, in the main cell on 2×2×2 k-points, 9 runs: 87 to 308 s each on 16 vCPUs (AMD EPYC, Intel Xeon).", "r²SCAN single point, in the main cell, 3 runs: 66 to 145 s each on 8 vCPUs (AMD EPYC).", "r²SCAN relaxation, in the large cell: 113 s on 32 vCPUs (AMD EPYC).", "r²SCAN relaxation, in the large cell, 2 runs: 8 to 9 s each on one H100."]}